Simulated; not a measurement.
{"formula": "RuO2", "space_group": "P2_1/c", "property": "band gap", "method": {"name": "HSE06, without phonons or spin–orbit coupling", "program": "dft", "known_error": "In our one test on a magnet of a 4d or 5d metal HSE06's gap was about 2 eV wider than the measured one, and in 44 magnetic insulators of 3d metals it missed by 0.7 eV on average."}, "notes": ["HSE06's band edges were sought on its k-mesh, at points where the ground state's bands lie at or near their edges, and where its own levels pointed to a narrower gap. So a place that symmetry doesn't fix is usually taken from those bands, and is only rough.", "An atomic sphere holds only a third to three quarters of a 4d or 5d ion's spin.", "Coordinates of k are in the reciprocal axes of the conventional cell.", "The remaining notes are on the crystal's structure and ground state.", "Without a U, r²SCAN can turn an insulating oxide or halide with moments into a metal.", "r²SCAN can give a metal moments that are too large, or that the real one lacks, and can choose the wrong order."], "caution": "Some of these results are doubtful; see the notes after them.", "values": {"band_gap_eV": 0.93, "gap_type": "indirect", "valence_top_at": "near k = (0.33, 0, 0.4)", "conduction_bottom_at": "zone-boundary point k = (0.5, 0, 0)", "least_direct_gap_eV": 1.11, "least_direct_gap_at": "zone-boundary point k = (0.5, 0, 0)", "sizes_of_the_largest_moments_within_atomic_spheres_μB": {"Ru": 0.81}}, "measured": ["Measured on RuO2 (rutile, P42/mnm): band gap 0 eV (metallic, no gap).", "Measured on RuO2 (phase not stated): band gap 0 eV (metallic, no gap).", "Measured on RuO2 (P42/mnm): band gap 0 eV (a metal, no gap)."], "structure": {"cell": {"a": 4.921, "b": 4.493, "c": 5.547, "beta": 95.49}, "sites": [["Ru", "4e", 0.2349, 0.0057, 0.1266], ["O", "4e", 0.085, 0.7257, 0.8793], ["O", "4e", 0.4154, 0.2174, 0.8696]], "relaxed_in": "r²SCAN", "starting_structure": "a calculated one from the Open Quantum Materials Database"}, "ground_state": {"method": "r²SCAN", "program": "dft", "energy_above_hull_meV_per_atom": 42, "band_gap_eV": 0.0, "magnetic_order": "antiferromagnetic"}, "notes_on_the_results": {"notes": ["HSE06 can hold up moments and open a false gap in a compound of a 4d or 5d metal that is really a metal, as many ruthenates and molybdates are.", "The structure was relaxed as a metal's, since r²SCAN leaves it no gap.", "The remaining notes are on the crystal's structure and ground state.", "The crystal lies 42 meV per atom above another structure of this formula, a measured one (COD 9007541) in space group P4_2/mnm.", "The ground state leaves out spin–orbit coupling, which is strong on Ru, and can change or remove the moments, and with them the order and any gap."]}, "run_times": {"this_property": ["HSE06 single point with band energies, 3 runs (12 atoms, 126 k-points, spin-polarised): from 70 s (bands at 5 k-points) to 79 s (bands at 12 k-points) on 16 vCPUs (AMD EPYC), summing to 3.8 min.", "PBEsol+U single point, 6 runs (12 atoms, 24 k-points, spin-polarised): 7 to 10 s each on 4 vCPUs (AMD EPYC), summing to 54 s.", "PBEsol+U search for the lowest filling of the orbitals (12 atoms, 24 k-points, spin-polarised, light settings): 33 s on 4 vCPUs (AMD EPYC).", "Together these used 66 vCPU-minutes."]}}